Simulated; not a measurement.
{"material": "amorphous SiO₂/largely crystalline HfO₂ with an oxide layer of 50% Ga and 50% Sr", "family": "dipole layers between amorphous silica and largely crystalline hafnia", "design": {"dopant": "Sr", "codopant": "Ga", "share": 50}, "added_cations_1e14_per_cm2": {"Ga": 3.63, "Sr": 3.63}, "method": "Learned potentials made this structure. NEP89 quenched the two films, and PET-MAD relaxed them, and then, with every mass set to 25 u, melted the middle of the stack at 5000 K, held it at 3200 K for 4.5 ps, cooled it to 1400 K in 9 ps and then to 100 K, and relaxed it. r²SCAN at 500 eV (PAW, Γ point, dipole correction) then relaxed it for up to 12 steps, towards 0.12 eV/Å. Atoms tagged 0 stayed where the potentials put them, and those tagged 2 moved as one body. The undoped stacks' and crystalline oxides' values were calculated beforehand in the DFT code, with the same PAW files. A threshold shift is the vacuum step of a blank, which is the same stack with a layer of HfO₂, less this stack's.", "check_against_measurements": "This method missed its check: for six elements, differences between mean shifts were 0.32 V off, where 0.25 was allowed and predicting no change gives 0.44. That supports a large change's direction, and not its size. The other quantities are unchecked. No measured shift was compared for Ga. Measured with Sr alone, in other stacks: the most negative of five caps of unknown dose (Kirsch et al., Applied Physics Letters, 2008), whose shifts were 0.25 to 0.6 V in size (Sivasubramani et al., VLSI Symposium 2007).", "limits": "There is no silicon channel, gate metal or fixed charge, and the layer was put at the interface by hand. The potentials have no explicit long-range electrostatics. PET-MAD's energies favour large dipoles more than r²SCAN's do, so it probably exaggerates differences between layers. The slab's free faces can set its gap. The melt's height is fixed by an assumed volume for each oxide, which the added thickness mostly repeats.", "note": "This is one small glass. Its step scatters from glass to glass by 0.6 to 1.2 V, depending on the layer, so only the mean of many is a prediction. A state's shares are as the DFT code divides it among the atoms, and another division would give other shares.", "zero_of_the_shifts": "The blank only adds HfO₂ to HfO₂, which should shift nothing, yet its vacuum step lies 0.26 ± 0.05 V from that of the stack with no layer, for an unknown cause. So the zero of these shifts is unsure by about that much, and those from the blank were mostly more negative than the measured ones.", "threshold_shift_of_all_cells_V": {"mean": -0.615, "standard_error": 0.08, "cells": 128, "mean_from_the_stack_with_no_layer": -0.35}, "r2SCAN": {"vacuum_step_hafnia_less_silica_eV": 0.099, "slab_gap_eV": 3.775, "highest_filled_state_shares": {"Si": 0.0, "O": 0.95, "Hf": 0.04, "Ga": 0.0, "Sr": 0.0}, "lowest_empty_state_shares": {"Si": 0.26, "O": 0.65, "Hf": 0.01, "Ga": 0.04, "Sr": 0.05}, "threshold_shift_V": -2.074, "largest_force_left_eV_per_angstrom": 0.042, "dopants": {"Ga": {"effective_coordination_number": 4.35, "oxygen_bond_angstrom": 1.888, "share_of_its_oxygens_on_Si": 0.29, "share_of_its_oxygens_on_Hf": 0.57}, "Sr": {"effective_coordination_number": 4.6, "oxygen_bond_angstrom": 2.469, "share_of_its_oxygens_on_Si": 0.47, "share_of_its_oxygens_on_Hf": 0.63}}, "Si_O_Si_bridges": 42, "oxygens_on_one_Si": 12, "O_O_bonds": 0}, "structure_from_the_learned_potentials": {"cell_angstrom": [10.5, 10.5, 29.0], "elements": "Si Si O O O Si O Si Si O O Si O O Si O O O O O O Si O O Si Si Si Si O O O Si O O O O Si O Si O O O O O Si O O O Si O O Si O Si O O Si O O O Si O Si O O O O O Si O Si O O O O Hf O Hf O Hf O O Hf O Hf Hf O O Hf O O O Hf O Hf O Hf O O O Hf O Hf O Hf Hf O Hf O O O O O O O O O O O O Hf O O O O Hf Hf O O Hf O O O Hf Hf Hf O Hf O O Hf O O O Ga Sr O Ga O O O O Ga O O Ga O Sr Sr O Sr O", "tags": "011011000100011110110110101111011001110111111100100100111010000011000100212111112222122221121212211111221112212111212121221212121222212221112211111111111111111111", "positions_angstrom": [[5.265, 9.789, 6.329], [7.505, 5.782, 9.406], [8.533, 0.116, 14.537], [4.364, 3.748, 6.734], [8.629, 5.302, 10.474], [1.388, 4.386, 12.929], [2.082, 4.79, 7.384], [4.171, 7.804, 8.342], [0.012, 1.104, 7.056], [5.215, 10.231, 10.933], [4.382, 6.175, 8.062], [0.307, 8.926, 6.064], [2.952, 1.602, 7.539], [0.572, 0.921, 15.243], [9.172, 8.364, 11.621], [7.785, 9.088, 12.208], [6.689, 2.826, 10.878], [5.263, 8.869, 7.706], [9.327, 2.783, 10.597], [10.043, 9.688, 12.344], [6.665, 4.502, 8.854], [4.39, 8.83, 11.283], [1.756, 2.925, 9.281], [0.81, 10.486, 6.167], [5.516, 8.661, 18.981], [8.231, 9.89, 6.301], [8.589, 10.326, 12.964], [5.852, 6.32, 11.995], [2.638, 4.193, 11.948], [3.019, 1.165, 14.783], [0.596, 0.721, 8.554], [8.105, 2.685, 11.656], [1.184, 2.932, 13.667], [3.448, 6.298, 5.693], [4.139, 8.991, 5.403], [6.992, 6.45, 13.056], [3.914, 0.674, 11.329], [8.065, 1.223, 12.324], [2.056, 1.378, 8.872], [1.624, 5.569, 13.964], [9.24, 8.249, 9.97], [3.272, 9.802, 12.138], [6.402, 6.49, 10.426], [4.24, 2.126, 11.99], [9.909, 4.293, 10.411], [1.834, 3.244, 16.167], [1.498, 8.148, 5.273], [10.365, 4.466, 8.86], [1.676, 2.111, 15.023], [6.758, 9.815, 5.642], [2.825, 8.132, 7.484], [5.84, 3.447, 9.676], [8.307, 6.558, 8.153], [2.994, 7.885, 5.876], [3.915, 8.144, 9.896], [2.877, 0.746, 10.09], [4.125, 3.792, 11.721], [8.932, 0.849, 6.693], [9.607, 7.046, 12.415], [9.318, 9.075, 5.375], [3.603, 5.219, 6.954], [0.397, 2.699, 6.945], [4.455, 2.186, 7.34], [5.073, 0.924, 6.503], [4.474, 4.11, 10.195], [0.232, 4.636, 11.765], [5.297, 2.321, 8.739], [10.45, 8.149, 7.482], [1.056, 3.74, 8.054], [4.825, 7.594, 12.212], [9.045, 8.014, 8.312], [8.076, 9.159, 7.734], [2.079, 5.695, 23.667], [6.346, 6.91, 15.853], [9.074, 5.695, 23.664], [9.495, 0.465, 16.47], [8.061, 0.306, 17.972], [3.741, 5.784, 19.468], [8.992, 7.218, 19.462], [7.366, 1.045, 19.67], [9.068, 2.886, 23.723], [2.073, 0.445, 23.673], [0.326, 1.737, 23.301], [0.33, 0.483, 21.718], [9.133, 3.246, 18.274], [9.081, 9.574, 22.204], [9.079, 0.446, 23.675], [0.325, 3.21, 21.915], [3.827, 6.985, 23.299], [8.786, 5.342, 14.941], [7.203, 2.828, 18.588], [5.576, 8.135, 23.726], [7.378, 5.858, 19.584], [5.572, 0.445, 23.66], [2.063, 8.35, 18.104], [7.334, 0.478, 21.717], [2.077, 4.323, 22.196], [9.006, 4.675, 20.077], [0.569, 7.102, 17.766], [2.09, 4.516, 19.993], [5.351, 2.931, 17.788], [2.509, 9.201, 16.254], [9.072, 4.32, 22.198], [7.312, 5.731, 21.717], [0.312, 6.048, 19.529], [3.673, 0.612, 19.611], [2.023, 1.806, 19.884], [5.57, 4.325, 22.2], [2.079, 2.887, 23.724], [3.437, 6.851, 17.717], [2.077, 8.137, 23.725], [5.369, 7.207, 19.662], [2.037, 9.741, 19.878], [4.238, 9.457, 18.251], [7.331, 8.456, 21.914], [9.184, 1.974, 19.932], [5.572, 5.693, 23.678], [9.041, 9.866, 20.106], [3.814, 0.476, 21.712], [5.62, 4.728, 19.928], [5.577, 9.566, 22.196], [5.569, 2.885, 23.724], [2.067, 7.066, 19.846], [3.828, 8.452, 21.907], [5.76, 9.814, 20.109], [3.822, 1.736, 23.293], [1.973, 3.124, 18.306], [3.824, 3.199, 21.899], [8.073, 5.187, 17.779], [7.326, 6.984, 23.301], [0.33, 8.456, 21.904], [0.331, 5.732, 21.712], [7.319, 3.205, 21.905], [0.263, 0.584, 19.6], [0.329, 6.989, 23.295], [2.078, 9.573, 22.198], [3.831, 5.728, 21.716], [4.071, 0.122, 16.239], [0.339, 4.46, 18.172], [3.736, 4.217, 18.011], [7.322, 1.739, 23.295], [9.082, 8.135, 23.727], [5.333, 1.734, 19.559], [5.55, 1.546, 16.422], [7.362, 5.444, 16.096], [7.111, 2.375, 14.774], [5.99, 4.174, 16.17], [8.877, 8.828, 18.434], [8.836, 2.419, 16.404], [5.083, 4.894, 12.479], [0.124, 9.768, 17.986], [8.181, 3.781, 12.827], [8.597, 5.635, 13.139], [5.516, 9.532, 15.514], [8.759, 8.857, 16.459], [6.94, 8.604, 16.151], [0.26, 1.841, 17.964], [1.546, 9.519, 14.03], [4.211, 5.88, 15.674], [6.844, 8.468, 18.094], [0.373, 5.501, 15.981], [3.387, 1.523, 17.77]]}, "structure_after_r2SCAN": {"cell_angstrom": [10.5, 10.5, 29.0], "elements": "Si Si O O O Si O Si Si O O Si O O Si O O O O O O Si O O Si Si Si Si O O O Si O O O O Si O Si O O O O O Si O O O Si O O Si O Si O O Si O O O Si O Si O O O O O Si O Si O O O O Hf O Hf O Hf O O Hf O Hf Hf O O Hf O O O Hf O Hf O Hf O O O Hf O Hf O Hf Hf O Hf O O O O O O O O O O O O Hf O O O O Hf Hf O O Hf O O O Hf Hf Hf O Hf O O Hf O O O Ga Sr O Ga O O O O Ga O O Ga O Sr Sr O Sr O", "tags": "011011000100011110110110101111011001110111111100100100111010000011000100212111112222122221121212211111221112212111212121221212121222212221112211111111111111111111", "positions_angstrom": [[5.265, 9.789, 6.329], [7.477, 5.799, 9.39], [8.325, 0.034, 14.391], [4.364, 3.748, 6.734], [8.592, 5.313, 10.458], [1.335, 4.291, 12.855], [2.082, 4.79, 7.384], [4.171, 7.804, 8.342], [0.012, 1.104, 7.056], [5.204, 10.257, 10.956], [4.382, 6.175, 8.062], [0.307, 8.926, 6.064], [2.952, 1.602, 7.539], [0.387, 0.801, 15.04], [9.14, 8.295, 11.585], [7.714, 9.001, 12.068], [6.61, 2.846, 10.888], [5.263, 8.869, 7.706], [9.239, 2.772, 10.486], [9.958, 9.637, 12.281], [6.665, 4.502, 8.854], [4.376, 8.852, 11.281], [1.757, 2.923, 9.271], [0.81, 10.486, 6.167], [5.322, 8.513, 18.783], [8.231, 9.89, 6.301], [8.475, 10.255, 12.835], [5.81, 6.328, 11.945], [2.572, 4.213, 11.842], [2.865, 1.019, 14.636], [0.596, 0.721, 8.554], [8.057, 2.633, 11.588], [1.135, 2.794, 13.475], [3.448, 6.298, 5.693], [4.139, 8.991, 5.403], [6.995, 6.429, 12.943], [3.887, 0.684, 11.339], [7.999, 1.133, 12.141], [2.056, 1.378, 8.872], [1.592, 5.43, 13.932], [9.271, 8.212, 9.942], [3.232, 9.8, 12.106], [6.35, 6.516, 10.363], [4.187, 2.153, 11.976], [9.845, 4.275, 10.379], [1.65, 3.1, 15.996], [1.498, 8.148, 5.273], [10.365, 4.466, 8.86], [1.523, 1.961, 14.859], [6.758, 9.815, 5.642], [2.825, 8.132, 7.484], [5.808, 3.468, 9.665], [8.307, 6.558, 8.153], [2.994, 7.885, 5.876], [3.906, 8.177, 9.881], [2.881, 0.749, 10.077], [4.063, 3.812, 11.658], [8.932, 0.849, 6.693], [9.593, 6.998, 12.398], [9.318, 9.075, 5.375], [3.603, 5.219, 6.954], [0.397, 2.699, 6.945], [4.455, 2.186, 7.34], [5.073, 0.924, 6.503], [4.42, 4.122, 10.129], [0.155, 4.588, 11.736], [5.297, 2.321, 8.739], [10.45, 8.149, 7.482], [1.056, 3.74, 8.054], [4.802, 7.603, 12.186], [9.045, 8.014, 8.312], [8.076, 9.159, 7.734], [1.862, 5.542, 23.475], [6.076, 6.744, 15.658], [8.858, 5.542, 23.471], [9.303, 0.335, 16.306], [7.865, 0.165, 17.774], [3.516, 5.646, 19.29], [8.763, 7.07, 19.272], [7.168, 0.882, 19.488], [8.851, 2.733, 23.531], [1.857, 0.292, 23.481], [0.109, 1.584, 23.109], [0.113, 0.33, 21.525], [8.916, 3.095, 18.096], [8.865, 9.421, 22.011], [8.863, 0.294, 23.482], [0.108, 3.057, 21.722], [3.61, 6.832, 23.107], [8.622, 5.271, 14.866], [6.998, 2.668, 18.43], [5.36, 7.982, 23.534], [7.159, 5.71, 19.413], [5.356, 0.292, 23.467], [1.83, 8.21, 17.949], [7.118, 0.325, 21.525], [1.861, 4.17, 22.004], [8.792, 4.529, 19.89], [0.337, 6.966, 17.609], [1.876, 4.369, 19.803], [5.145, 2.79, 17.658], [2.311, 9.061, 16.096], [8.855, 4.168, 22.005], [7.096, 5.578, 21.525], [0.084, 5.892, 19.363], [3.459, 0.466, 19.434], [1.81, 1.657, 19.711], [5.353, 4.172, 22.008], [1.862, 2.734, 23.532], [3.195, 6.709, 17.549], [1.86, 7.984, 23.533], [5.152, 7.065, 19.464], [1.83, 9.593, 19.678], [4.053, 9.316, 18.055], [7.114, 8.303, 21.722], [8.984, 1.818, 19.743], [5.355, 5.54, 23.486], [8.819, 9.711, 19.904], [3.598, 0.323, 21.52], [5.404, 4.573, 19.714], [5.361, 9.414, 22.004], [5.353, 2.732, 23.532], [1.839, 6.925, 19.68], [3.611, 8.299, 21.714], [5.574, 9.653, 19.914], [3.605, 1.583, 23.101], [1.762, 2.968, 18.139], [3.607, 3.046, 21.706], [7.843, 5.03, 17.608], [7.109, 6.832, 23.109], [0.113, 8.303, 21.712], [0.114, 5.58, 21.52], [7.103, 3.052, 21.712], [0.049, 0.433, 19.419], [0.113, 6.836, 23.103], [1.862, 9.42, 22.006], [3.614, 5.576, 21.523], [3.913, -0.043, 16.097], [0.124, 4.308, 18.005], [3.522, 4.082, 17.82], [7.106, 1.586, 23.103], [8.865, 7.982, 23.534], [5.119, 1.576, 19.396], [5.37, 1.382, 16.314], [7.125, 5.306, 15.939], [6.881, 2.213, 14.646], [5.784, 3.999, 15.994], [8.671, 8.668, 18.224], [8.629, 2.278, 16.226], [5.02, 4.912, 12.413], [-0.084, 9.61, 17.803], [8.172, 3.694, 12.776], [8.556, 5.556, 13.072], [5.343, 9.411, 15.285], [8.55, 8.703, 16.244], [6.728, 8.425, 15.942], [0.055, 1.682, 17.77], [1.43, 9.394, 13.904], [3.918, 5.618, 15.571], [6.637, 8.317, 17.881], [0.195, 5.369, 15.866], [3.178, 1.377, 17.599]]}, "run_times": ["melt and quench of 2 cells with the learned potential PET-MAD, 64 runs (162 atoms): 2,303 to 5,479 s each on 4 vCPUs (AMD EPYC, Intel Xeon).", "r²SCAN relaxation, 128 runs (162 atoms): 106 to 926 s each on 16 vCPUs (AMD EPYC, Intel Xeon).", "HSE06 single point, 4 runs (162 atoms): 407 to 569 s each on 16 vCPUs (AMD EPYC)."]}